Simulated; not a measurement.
{"fragment": "SiF3N(CH3)2", "formula": "SiC2H6NF3", "face": "hexagonal MoSi₂(10-11)", "about": "Part of a network of reactions for the thermal atomic layer deposition of MoSi2 on itself. The slab was cut from the crystal at rev-vdW-DF2's lattice (a = 4.612, c = 6.600 Å), and is 6.8 Å thick, with its lowest 45% of atoms held and Si outermost. In rev-vdW-DF2 it had the lowest surface energy, by only 0.7%, of 24 endings of 6 low-index faces that aren't polar, each in its smallest cell, at chemical potentials midway between those of the film's equilibria with its two neighbouring solids. In rev-vdW-DF2's tests of this slab with Cl, CO and an adatom, a finer k-mesh than the energies' moved an energy of adsorption by up to 0.02 eV (1.5%), a wider cell (where the site was the same) by 0.02 eV (1.3%), and more held layers by 0.03 eV (2.0%), where the percentages are of those energies' mean size. The solid MoSi2 of a cycle's reactions is the usual form, against which this one's static energy is +0.028 eV an atom in rev-vdW-DF2. The film is taken to be this form of the crystal, though it may grow in another, or be amorphous.", "method": "Plane-wave PAW DFT. rev-vdW-DF2 made the structures and vibrations, from starts that learned potentials proposed, and r²SCAN+rVV10, optB88-vdW and RPBE are single points on those structures. optB88-vdW is close kin to rev-vdW-DF2, so their agreement shows little, and RPBE has no dispersion, so it binds large fragments too weakly. A star marks what is adsorbed. Each fragment is alone in its cell on a clean face, where a film that grows is crowded and rough. Energies are electronic, with no zero-point energy unless they say so. The slab is Mo18Si42, with its lowest 27 atoms held, in a cell of 1.07 nm² by 25 Å, with a dipole correction. Its k-mesh is 2×2 shifted for structures and 3×3 for energies, which are extrapolated from a Gaussian smearing of 0.2 eV. Each energy had a search for lower electronic states. rev-vdW-DF2's also tested for a magnet, and the other methods have spin only where it found one. Free molecules and solids were relaxed in rev-vdW-DF2 too, in cells and meshes of their own, and each method has one cutoff for them and the slab. Atoms count as bonded within 1.22 times the sum of their covalent radii plus 0.1 Å, and hollows of different stacking aren't told apart. Wavenumbers are with the slab held still, so by the reduced mass the stretch of a bond to one of its atoms is too low, by up to about half where that atom is much the lighter.", "search": "The learned potential PET-MAD relaxed 112 starts, which were made by bringing the free molecule down onto the face, so a form that lies behind a barrier isn't among them. It then tried 96 changes to the lowest. Another learned potential relaxed 144 more starts. DFT relaxed 5 of the proposed structures.", "known_errors": ["Against 9 binding energies of H, O and small molecules on Ru, Rh and Ir, derived from measurements, the mean absolute error was 0.33 eV (29% of the mean size) in rev-vdW-DF2, 0.49 (43%) in r²SCAN+rVV10, 0.33 (29%) in optB88-vdW and 0.29 (25%) in RPBE. In rev-vdW-DF2, all of them were too strong. RPBE's error is mostly that of NH₃ and two alkanes, which it binds too weakly or not at all. In rev-vdW-DF2, 7 differences between them of over 0.2 eV (0.61 on average) were 25% off, and 100% had the right sign. So rev-vdW-DF2 missed our pass mark (0.2 eV and 25%, with differences under 50% off and 85% right in sign). Trends between faces are barely tested. No measured case had a halogen, a precursor or a large ligand, or was on Mo or a compound.", "A random 75 early fragments were searched again, about three times as hard and from another seed. In rev-vdW-DF2 that found a state over 0.1 eV lower (3% of a mean formation energy) in 6 of them, by at most 0.8 eV. The larger ones among them had had about 50 to 65 starts on PET-MAD, where later ones have 112."], "adsorption_energy_eV": {"reaction": "SiF3N(CH3)2(g) → SiF3N(CH3)2*", "rev-vdW-DF2": -0.51, "r²SCAN+rVV10": -0.55, "optB88-vdW": -0.64, "RPBE": 0.26, "range": "0.90 eV, 184% of their mean size (0.13 eV without RPBE)", "signs": "differ, but only by RPBE's"}, "formation_energy_eV": {"reaction": "2 CH4(g) + NH3(g) + SiH4(g) + 3 HF(g) → SiF3N(CH3)2* + 6 H2(g)", "rev-vdW-DF2": -3.09, "r²SCAN+rVV10": -3.2, "optB88-vdW": -3.42, "RPBE": -1.39, "range": "2.03 eV, 73% of their mean size (0.33 eV without RPBE)", "signs": "agree"}, "desorption": {"about": "Whole, by detailed balance with an ideal gas, assuming that every collision sticks with no barrier, on 15 sites a nm². It may react sooner. The adsorbate's atoms vibrate harmonically on a rigid slab, with imaginary modes and those under 50 cm⁻¹ raised to that, which understates the entropy of what is loosely bound.", "°C": [200, 300, 400], "rev-vdW-DF2_zero_point_change_on_adsorbing_eV": 0.02, "free_energy_of_adsorption_at_10_Pa_eV": {"rev-vdW-DF2": [0.75, 1.0, 1.24], "r²SCAN+rVV10": [0.71, 0.96, 1.21], "optB88-vdW": [0.62, 0.87, 1.12]}, "log10_rate_constant_per_s": {"rev-vdW-DF2": [11.8, 12.6, 13.1], "r²SCAN+rVV10": [11.4, 12.3, 12.8], "optB88-vdW": [10.5, 11.5, 12.2], "range": [1.3, 1.1, 0.9]}, "unbound_at_this_structure_or_too_weakly_bound_for_a_rate_in": ["RPBE"]}, "in_rev-vdW-DF2": {"bonded": "no bond to the slab", "bonds_to_the_slab_Å": "none, and the nearest contact is 3.01 Å", "own_bonds_Å": {"C1–N5": 1.46, "N5–C6": 1.46, "N5–Si10": 1.69, "Si10–F11": 1.59, "Si10–F12": 1.59, "Si10–F13": 1.59}, "bader_charge_e": -0.04, "bader_charges_e": {"C1": 0.32, "N5": -1.48, "C6": 0.33, "Si10": 3.25, "F11": -0.86, "F12": -0.86, "F13": -0.84}, "work_function_eV": {"clean": 5.07, "with_it": 4.89}, "largest_move_of_a_slab_atom_Å": 0.03, "wavenumbers_cm-1": "21 22 32 35 44 58 116 147 166 230 234 273 274 312 367 388 401 641 836 918 943 993 1053 1083 1131 1148 1283 1398 1421 1424 1432 1446 1469 2891 2894 2937 2945 3008 3015", "poses_and_their_eV_above_it_on_the_structures_mesh": [["no bond to the slab", 0.0], ["no bond to the slab", 0.02]], "structure_Å": "C1 0.00 0.00 2.97; H2 -0.74 -0.19 2.17; H3 -0.48 -0.17 3.95; H4 0.30 1.05 2.90; N5 1.15 -0.89 2.79; C6 0.79 -2.30 2.88; H7 1.68 -2.94 2.78; H8 0.29 -2.53 3.83; H9 0.10 -2.56 2.05; Si10 2.70 -0.33 3.20; F11 3.80 -1.36 2.73; F12 2.97 1.09 2.52; F13 2.93 -0.10 4.76"}, "run_times": ["a search for a fragment's poses with the learned potential PET-MAD (73 atoms): 590 s on 16 vCPUs (AMD EPYC).", "relaxations with a learned potential, and not DFT (73 atoms): 31 s on one shared H100.", "rev-vdW-DF2 relaxation of a slab, 6 runs (60 to 73 atoms): 35 to 346 s each on 16 vCPUs (AMD EPYC, Intel Xeon).", "rev-vdW-DF2 single point on a slab, with a search for lower electronic states, 3 runs (60 to 73 atoms): 21 to 230 s each on 16 vCPUs (AMD EPYC, Intel Xeon).", "r²SCAN+rVV10 single point on a slab, with a search for lower electronic states, 2 runs (60 to 73 atoms): 91 to 94 s each on 16 vCPUs (AMD EPYC, Intel Xeon).", "optB88-vdW single point on a slab, with a search for lower electronic states, 2 runs (60 to 73 atoms): 38 to 53 s each on 16 vCPUs (Intel Xeon).", "RPBE single point on a slab, with a search for lower electronic states, 2 runs (60 to 73 atoms): 33 to 66 s each on 16 vCPUs (Intel Xeon).", "rev-vdW-DF2 force constants of an adsorbate by finite differences in the DFT code, 3 runs (73 atoms): 235 to 439 s each on 16 vCPUs (AMD EPYC, Intel Xeon)."]}